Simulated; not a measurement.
{"formula": "TlMnGaF6", "space_group": "P312", "property": "magnetocrystalline anisotropy and orbital moments", "method": {"name": "r²SCAN with spin–orbit coupling, in the projected form, by second variation", "program": "dft", "known_error": "On insulators with first-row d³ or high-spin d⁵ ions in our tests, it missed the measured anisotropy by up to 0.35 meV per magnetic atom. On eight of those in the DFT code, second variation missed by up to 0.13 meV, which was half of that crystal's measured value, and gave the wrong sign for one with a tiny anisotropy. r²SCAN has no unique form for spins that can tilt. On 60 random magnets with small cells, in the DFT code but with older PAW data and coarser k-meshes, the spin–orbit part in its multicollinear form, which we trust less, differed from the projected form's by a median of 21%, and had the other sign for 6. In the projected form, second variation came within 10% of self-consistent runs for 56 of the 58 of those that had both."}, "notes": ["These values belong to the calculated collinear order, which may well not be the real one, and another order would have others.", "With so heavy an element, second variation can be a third off a self-consistent result.", "The anisotropy is for 0 K, and includes the dipolar energy. We haven't tested the orbital moments against measurements.", "The remaining notes are on the crystal's structure and ground state.", "In our tests on five chlorides and bromides, the gap in r²SCAN with a U was up to 1.5 eV too narrow. We have tested no fluoride, whose gap may be several eV too narrow.", "With spin–orbit coupling a gap in r²SCAN+U is usually too narrow, so it needn't be nearer the real one than the gap without.", "r²SCAN+U can choose the wrong magnetic order, or give one to a crystal that really has none."], "caution": "Some of these results are doubtful; see the notes after them.", "values": {"anisotropy_constant_MJ_per_m3": -0.0068, "anisotropy_energy_meV_per_magnetic_atom": -0.0064, "easy_plane_at_right_angles_to": "c", "direction_is_clear_of_the_known_error": false, "spin_magnetisation_T": 0.39, "orbital_moments_μB": {"spins along c": {"Mn": 0.002}, "spins along [1 −1 0]": {"Mn": 0.002}}}, "structure": {"cell": {"a": 5.439, "c": 5.907}, "sites": [["Tl", "1a", 0, 0, 0], ["Mn", "1d", "1/3", "2/3", 0.5], ["Ga", "1f", "2/3", "1/3", 0.5], ["F", "6l", 0.395, 0.0305, 0.682]], "relaxed_in": "r²SCAN+U (U = 1.7 eV on Mn)", "starting_structure": "a calculated one from the Alexandria database"}, "ground_state": {"method": "r²SCAN+U", "program": "dft", "energy_above_hull_meV_per_atom": 22, "magnetic_order": "ferromagnetic", "kind_of_order_is_decided_in_this_method": false}, "notes_on_the_results": {"notes": ["Spin–orbit coupling is added to the collinear state by second variation. In r²SCAN the spin moments within atomic spheres are Mn 4.26 μB. This calculation leaves out the U, so its moments and gap differ from the ground state's. Without spin–orbit coupling, and on a rough k-mesh, the gap is about 3.5 eV.", "The spins come out lying in the plane at right angles to c. Along c they cost 0.0064 meV per magnetic atom more, so K = −0.0068 MJ/m³, to within about 0.0023 from the k-points and their smearing. K is less than semilocal functionals usually miss by in an insulator, so which direction is easier isn't settled.", "In meV per magnetic atom, the energy along [1 −1 0] less that along c is made of +0.0099 from spin–orbit coupling in second variation and −0.0163 from the dipolar fields between the atoms (without a sample's shape). Half the change in each element's spin–orbit energy is Tl +0.0008, Mn +0.0019, Ga +0.0002, F +0.0067. That splits what two elements cause together equally between them, and would add up to the first part if second order were exact.", "Orbital moments are means over a site's atoms, projected on orthogonalised (Löwdin) atomic orbitals, in second variation, and positive where parallel to the atom's spin.", "The anisotropy field 2|K|/M would be 0.044 T, but no field, magnetic hardness or energy product is given as a value, since K's sign isn't settled.", "The dipolar part is summed over the spin density of the run without spin–orbit coupling. It leaves out each atom's field on itself, taking an atom to be all the points that lie nearest to it. With touching spheres as the atoms, it would be −0.0071 meV per magnetic atom, in place of −0.0163.", "In its projected form, r²SCAN sees the spin density only along the direction that is being tested, so a tilt of the spins away from that direction has no exchange field.", "The finest k-mesh has 648 points, with a smearing of 0.05 eV. The directions are compared by their free energies at that smearing. The PAW data and the cutoff, of 627 eV, are the defaults of the DFT code.", "The remaining notes are on the crystal's structure and ground state.", "The magnetic order is undecided, since the lowest states are too close to rank with confidence.", "The gap depends on the order: in r²SCAN+U and on the same k-points, another state, with opposed spins and no net moment, has a gap that is 0.18 eV wider."]}, "run_times": {"this_property": ["r²SCAN single point (9 atoms, 81 k-points, spin-polarised): 54 s on 4 vCPUs (Intel Xeon).", "NumPy and SciPy, dipolar sum over the spin density: 16 s on 4 vCPUs (Intel Xeon).", "r²SCAN single point with force-theorem magnetic anisotropy, continued from the converged state (9 atoms, 81 k-points, 648-point k-mesh for the non-self-consistent bands, spin-polarised): 4.1 min on 4 vCPUs (Intel Xeon).", "Together these used 21 vCPU-minutes."]}}